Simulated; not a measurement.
{"formula": "Rb3K(O2)4", "space_group": "I-42m", "property": "orbital make-up of the electronic states", "method": {"name": "r²SCAN, with Löwdin's projections of the states", "program": "our DFT code", "known_error": "In our tests on 61 crystals, our DFT code and VASP agreed within 0.05 eV on a centre and 1 point on a share nine times in ten, but another choice of orbitals often changes a share by 10 to 60% of itself, and typically moves a centre by 0.1 eV, or by 0.3 for an early metal's d and 0.7 for a metal's p."}, "notes": ["Our DFT code projects the states on free atoms' orbitals, made orthogonal by Löwdin's method, and our own script averages over energy, so counts and shares are approximate.", "A shell's centre is the mean energy of the middle 80% of its filled states, over all its element's atoms, and its marks are the means around their 10% and 90% points. Its count includes its share of the bonds, so a formally empty shell has one too.", "What a shell has below the lowest energy that is counted, as in the 2s bands of N, O and F, is left out, so its count can be short.", "Energies are from the valence-band top, and states are counted down to −12 eV, or −17 for Rb 4p and K 3p. A shell may have gaps between its marks, so its centre is a mean and needn't be a level. Weight in a distant band can pull a mark far out, and the centre too.", "The shares of the highest filled and the lowest empty state are means over any states that are degenerate with them. Those within 0.3 eV can differ, since a flatter band nearby can outweigh that state.", "The rest of the states lies in shells that aren't named, such as most elements' outer s, or in no orbital, as between the atoms. Most metals' empty p shells aren't projected on, so their neighbours' counts and shares take in part of that weight.", "These states are calculated without spin–orbit coupling, which would split Rb 4p.", "The remaining notes are on the crystal's structure and ground state.", "Where the moments lie on non-metals, the gap in r²SCAN can be far narrower than a hybrid functional's.", "r²SCAN can choose the wrong magnetic order, or give one to a crystal that really has none."], "structure": {"cell": {"a": 7.634, "c": 8.499}, "sites": [["Rb", "2a", 0, 0, 0], ["Rb", "4d", 0, 0.5, 0.25], ["K", "2b", 0, 0, 0.5], ["O", "8i", 0.1698, 0.1698, 0.261], ["O", "8i", 0.2413, 0.2413, 0.3892]], "relaxed_in": "r²SCAN", "starting_structure": "a calculated one from the Alexandria database"}, "values": {"filled_shells": {"Rb 4p": {"electrons_per_atom": 6.0, "centre_eV": -10.57, "lower_mark_eV": -10.7, "upper_mark_eV": -10.2}, "K 3p": {"electrons_per_atom": 6.0, "centre_eV": -13.74, "lower_mark_eV": -13.8, "upper_mark_eV": -13.7}, "O 2p": {"electrons_per_atom": 4.3, "centre_eV": -4.34, "lower_mark_eV": -6.8, "upper_mark_eV": -0.3}}, "shares_within_0.3_eV_of_the_valence_band_top_percent": {"O 2p": 97, "the rest": 3}, "shares_within_0.3_eV_of_the_conduction_band_bottom_percent": {"O 2p": 96, "the rest": 4}, "shares_of_the_highest_filled_state_percent": {"O 2p": 98, "the rest": 2}, "shares_of_the_lowest_empty_state_percent": {"O 2p": 96, "the rest": 4}}, "ground_state": {"method": "r²SCAN", "program": "our DFT code", "energy_above_hull_meV_per_atom": 50, "magnetic_order": "antiferromagnetic"}, "notes_on_the_results": {"notes": ["The highest energy at which Rb 4p holds most of the states is −10.33 eV, and the next band begins 3.20 eV above that. The highest energy at which K 3p holds most of the states is −13.68 eV, and the next band begins 2.85 eV above that."]}, "run_times": {"this_property": ["Our DFT code, r²SCAN single point with density of states (12 atoms, 6×6×6 k-mesh, 11×11×11 k-mesh for the density of states, spin-polarised): 3.5 min on 16 vCPUs (Intel Xeon)."]}}